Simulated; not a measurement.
{"material": "ZrO2 with Al on 12.5% of the cation sites and compensating vacancies on 3.12% of the O sites, with the dopants clustered on neighbouring sites, stress-free", "series": ["ZrO2 with 4 Al on cation sites and 2 anion vacancies, in a cell of 32 formula units, stress-free: the dopants' arrangement changes", "ZrO2 with 4 X on cation sites and 2 anion vacancies, in a cell of 32 formula units, with the dopants clustered on neighbouring sites, stress-free: the element X changes"], "method": "Plane-wave PAW DFT in our DFT code, with static nuclei, in a neutral periodic cell of 32 formula units, Zr28Al4O62. Structures were searched with the learned potential PET-MAD, which also proposed the steps, and relaxed on r²SCAN+rVV10's forces at the k-point (¼, ¼, ¼). Values in r²SCAN, PBEsol and LDA are each relaxed again in that functional, on its own lattice, and HSE06's are single points on the r²SCAN+rVV10 structures. Energies, gaps and charges are taken on four k-points that include Γ, after a search for lower electronic states, which also tries spin in the main method, and in the others if the gap is narrow. A gap is between the last filled and the first empty level there, a defect's included. The smooth cutoff is centred at 570 eV, or 510 eV in HSE06. The cell's edges are free and its angles held. The polar phase's long axis is a, its polar and spacer layers alternate along b, and its polar axis is c. Space groups are those of the pure oxides. The starting state was tested for a plateau by relaxing its atoms further, towards 0.001 eV/Å, and then its cell if they moved, and any fall of over 0.5 meV per formula unit was kept. The reversed states and any minimum on a route weren't tested so. Coordinations are Hoppe's effective ones, with their weighted bond lengths. The dopants' and vacancies' sites aren't searched again in the reversed state, so it can differ in energy. Uniform reversal is a climbing elastic band on which the rows of anions along c are held in step, as is the ions' net shift along a and b. The atoms are otherwise free. A barrier is its top over the starting state. That top wasn't tested for a second unstable direction, so a lower way may lie beside it. The polarisation is half the charge that a reversal moves along c, by Berry phases. Those phases, and the images' and the reversed state's energies, are at (¼, ¼, ¼). The steepest slope is the field along c at which the band's own path would run downhill throughout. Nothing is relaxed in a field, so it only estimates the intrinsic coercive field. Real films switch by nuclei and moving walls, at lower fields. The free path holds no atoms, and its barrier depends on the cell's size. It was searched with PET-MAD, on which its way between the saddles rests. The other methods have only the saddle that is highest in the main one.", "known_errors": ["The checks against measurements give mean differences, for r²SCAN+rVV10 unless another method is named. Our marks were set beforehand. A value's is in brackets, and changes between compositions or stresses have to be within 50% of their size, with 80% going the right way.", "The polarisation by the tetragonal route, against spontaneous ones inferred from Y-doped HfO2 films: 12% off on 3 values (mark 20%). This met our marks.", "That polarisation, against √3 times the remanent one of (111) HfO2 films with Ce, Y or Zr: 2.1 times as large on 5 values (mark 20%); the changes are 46% off; 2 of 2 go the right way. This missed our marks. A remanent value counts only the part of a film that is polar and switches.", "The steepest slope of a uniform reversal's energy against its polarisation, on the route where it's least, against the coercive fields along c of (111) HfO2 films with Ce, Y or Zr: 7.7 times as large on 5 values (mark 50%). This missed our marks. Films switch by nuclei and moving walls.", "Barriers have no measured values. Other dopants weren't checked, nor the effects of vacancies or strain.", "VASP's r²SCAN+rVV10 differs by 4% on 22 barriers (of 74 meV per formula unit on average).", "In undoped crystals, on 24 barriers (of 106 meV per formula unit on average), the differences from the RPA are 5% for r²SCAN+rVV10, 7% for r²SCAN, 5% for PBEsol, 9% for LDA and 12% for HSE06.", "The free path is searched twice, the second time harder, and the lower sound one is kept. ", "Our DFT code warns that the Berry phases' mesh is coarse, but 2×2×4 k-points changed 15 polarisations by 0.3% at most.", "Another quasi-random arrangement of the dopants changed 48 uniform barriers by 11% on average, and 37 meV per formula unit at most."], "doubts": ["Some of these results are doubtful; see the notes after them."], "starting_state": {"r²SCAN+rVV10": {"a_b_c_A": [5.242, 5.011, 5.048], "volume_per_cation_site_A3": 33.15, "by_element": {"Al": {"coordination": 4.9, "bond_A": 1.886, "bader_charge_e": 2.59}, "Zr": {"coordination": 6.5, "bond_A": 2.135, "bader_charge_e": 2.69}, "O": {"coordination": 3.2, "bond_A": 2.096, "bader_charge_e": -1.38}}, "mean_anion_shifts_from_fluorite_A": {"tetragonal_along_a": 0.356, "polar_along_c": 0.222, "antipolar_along_c": 0.254}}, "gap_eV": {"r²SCAN+rVV10": 3.97, "HSE06": 5.08}}, "uniform_reversal": {"by the tetragonal structure": {"motion": "The threefold oxygens go back through their fluorite sites, and the same layers end polar.", "no_band_to_a_reversed_state": "In r²SCAN+rVV10 the reversed state relaxed to a structure nearer to the tetragonal phase. It ended 0.31 Å rms from the pure tetragonal phase, with 2 atoms over 0.7 Å from its sites, and 14% of the way to the antipolar phase.", "r²SCAN+rVV10": {"tetragonal_minimum": "a distorted one, in which only 57% of the Hf and Zr that could have eight bonds keep them", "anions'_mean_travel_against_the_cations_A": 0.166, "effective_charge_of_an_anion_over_that_travel_e": -1.93, "images": {"charge_switched_uC_per_cm2": [0.0, 4.0, 8.5, 15.5, 20.1, 25.5, 30.0], "largest_force_left_eV_per_A": 0.04}}, "top": {"r²SCAN+rVV10": {"a_b_c_A": [5.215, 5.036, 5.066], "volume_per_cation_site_A3": 33.26, "by_element": {"Al": {"coordination": 4.6, "bond_A": 1.862, "bader_charge_e": 2.58}, "Zr": {"coordination": 6.4, "bond_A": 2.133, "bader_charge_e": 2.69}, "O": {"coordination": 3.1, "bond_A": 2.088, "bader_charge_e": -1.38}}, "mean_anion_shifts_from_fluorite_A": {"tetragonal_along_a": 0.329, "polar_along_c": 0.136, "antipolar_along_c": 0.166}}, "gap_eV": {"r²SCAN+rVV10": 4.04, "HSE06": 5.16}}}, "with the layers changing roles": {"motion": "The spacer layers turn polar as the polar ones turn into spacers. Halfway is the Pbcn structure, or the tetragonal one where the antipolar shift vanishes.", "polarisation_uC_per_cm2": {"r²SCAN+rVV10": 42.1, "r²SCAN": 39.3, "PBEsol": 43.8, "LDA": 45.3}, "steepest_slope_as_a_field_there_and_back_MV_per_cm": {"r²SCAN+rVV10": [5.6, 6.7], "r²SCAN": [5.1, 6.7], "PBEsol": [6.0, 5.7], "LDA": [9.2, 8.0]}, "antipolar_shift_near_halfway_A": {"r²SCAN+rVV10": 0.05, "r²SCAN": 0.05, "PBEsol": 0.04, "LDA": 0.03}, "r²SCAN+rVV10": {"anions'_mean_travel_against_the_cations_A": 0.458, "effective_charge_of_an_anion_over_that_travel_e": -1.96, "images": {"charge_switched_uC_per_cm2": [0.0, 4.1, 8.3, 10.5, 14.5, 19.1, 23.8, 28.7, 34.0, 36.5, 37.7, 41.6, 47.7, 53.0, 57.8, 62.2, 66.3, 70.2, 73.9, 77.2, 78.9, 79.4, 84.2], "largest_force_left_eV_per_A": 0.07}}, "top": {"r²SCAN+rVV10": {"a_b_c_A": [5.241, 5.052, 5.064], "volume_per_cation_site_A3": 33.52, "by_element": {"Al": {"coordination": 4.7, "bond_A": 1.858, "bader_charge_e": 2.58}, "Zr": {"coordination": 6.2, "bond_A": 2.128, "bader_charge_e": 2.69}, "O": {"coordination": 3.0, "bond_A": 2.079, "bader_charge_e": -1.38}}, "mean_anion_shifts_from_fluorite_A": {"tetragonal_along_a": 0.337, "polar_along_c": -0.138, "antipolar_along_c": 0.163}}, "gap_eV": {"r²SCAN+rVV10": 4.04, "HSE06": 5.14}}}, "across the cation planes": {"motion": "The threefold oxygens go on through a plane of cations, by the Pbcm structure. That moves charge the opposite way to the other two routes.", "polarisation_uC_per_cm2": {"r²SCAN+rVV10": 82.1, "r²SCAN": 83.3, "PBEsol": 80.4}, "steepest_slope_as_a_field_there_and_back_MV_per_cm": {"r²SCAN+rVV10": [13.8, 11.2], "r²SCAN": [15.2, 13.2], "PBEsol": [14.2, 11.4]}, "r²SCAN+rVV10": {"anions'_mean_travel_against_the_cations_A": 0.865, "effective_charge_of_an_anion_over_that_travel_e": -2.03, "images": {"charge_switched_uC_per_cm2": [0.0, 8.9, 20.4, 36.3, 56.4, 80.1, 92.9, 107.5, 122.4, 135.5, 146.9, 156.4, 164.2], "largest_force_left_eV_per_A": 0.04}}, "top": {"r²SCAN+rVV10": {"a_b_c_A": [5.238, 4.953, 4.966], "volume_per_cation_site_A3": 32.21, "by_element": {"Al": {"coordination": 4.5, "bond_A": 1.867, "bader_charge_e": 2.58}, "Zr": {"coordination": 6.3, "bond_A": 2.133, "bader_charge_e": 2.67}, "O": {"coordination": 3.0, "bond_A": 2.077, "bader_charge_e": -1.37}}, "mean_anion_shifts_from_fluorite_A": {"tetragonal_along_a": 0.374, "polar_along_c": 0.633, "antipolar_along_c": 0.626}}, "gap_eV": {"r²SCAN+rVV10": 3.9, "HSE06": 5.03}}}}, "easiest_uniform_route": {"r²SCAN+rVV10": "with the layers changing roles", "r²SCAN": "with the layers changing roles", "PBEsol": "with the layers changing roles", "HSE06": "with the layers changing roles"}, "lowest_free_path_found": {"search": "PET-MAD relaxed 8 paths, towards 2 reversed states. The one that was kept, by its r²SCAN+rVV10 top, began as the route with the layers changing roles, taken as a moving front. It has 4 high summits in PET-MAD, of which r²SCAN+rVV10 refined 1.", "r²SCAN+rVV10": {"barrier_eV_per_cell": 0.92, "barrier_over_the_lowest_uniform_one": 0.88, "rows_of_oxygen_at_the_top": {"under a fifth of the way": 0, "on their way": 0, "over four fifths of the way": 16}}, "top": {"r²SCAN+rVV10": {"a_b_c_A": [5.238, 5.03, 5.06], "volume_per_cation_site_A3": 33.33, "by_element": {"Al": {"coordination": 4.6, "bond_A": 1.866, "bader_charge_e": 2.58}, "Zr": {"coordination": 6.5, "bond_A": 2.134, "bader_charge_e": 2.69}, "O": {"coordination": 3.1, "bond_A": 2.092, "bader_charge_e": -1.38}}, "mean_anion_shifts_from_fluorite_A": {"tetragonal_along_a": 0.352, "polar_along_c": -0.227, "antipolar_along_c": 0.256}}, "gap_eV": {"r²SCAN+rVV10": 3.8, "HSE06": 4.9}}}, "r²SCAN+rVV10_structure_at_the_top_with_the_layers_changing_roles": {"cell_A": [[10.482, 0.0, 0.0], [0.0, 10.105, 0.0], [0.0, 0.0, 10.127]], "fractional_positions": {"Al": "0.9840 0.9937 0.0127; 0.9706 0.2553 0.2556; 0.2847 0.9727 0.3128; 0.3010 0.2807 0.0021", "Zr": "0.0067 0.0298 0.4790; 0.9927 0.2385 0.7856; 0.0140 0.4841 0.0354; 0.0119 0.4866 0.5282; 0.9955 0.7533 0.2587; 0.9818 0.7510 0.7675; 0.2463 0.0144 0.7574; 0.2585 0.2537 0.5129; 0.2388 0.4950 0.2747; 0.2379 0.4901 0.7815; 0.2567 0.7606 0.0362; 0.2495 0.7479 0.5277; 0.5004 0.9975 0.0291; 0.5147 0.9912 0.5326; 0.4898 0.2467 0.2687; 0.4901 0.2541 0.7736; 0.5100 0.5004 0.0302; 0.5068 0.4923 0.5273; 0.4934 0.7497 0.2822; 0.4774 0.7566 0.7820; 0.7392 0.9886 0.2747; 0.7369 0.9845 0.7739; 0.7617 0.2492 0.0240; 0.7669 0.2557 0.5262; 0.7430 0.4902 0.2777; 0.7381 0.4921 0.7755; 0.7563 0.7541 0.0245; 0.7632 0.7482 0.5232", "O": "0.0804 0.1582 0.3569; 0.1630 0.1030 0.6029; 0.0773 0.0722 0.8726; 0.0907 0.3729 0.1813; 0.1621 0.3986 0.4253; 0.1061 0.3579 0.6645; 0.1573 0.3605 0.9246; 0.1553 0.6235 0.1392; 0.0860 0.6336 0.3884; 0.1668 0.6002 0.6279; 0.0821 0.6134 0.8792; 0.0964 0.8742 0.0773; 0.1518 0.8905 0.3824; 0.1199 0.8580 0.6746; 0.4033 0.1600 0.1021; 0.3321 0.1307 0.3652; 0.4089 0.1332 0.6289; 0.3187 0.1647 0.8660; 0.3491 0.3957 0.1375; 0.4003 0.3745 0.3941; 0.3568 0.3833 0.6472; 0.3999 0.3916 0.8964; 0.4124 0.6543 0.1226; 0.3370 0.6392 0.3777; 0.4153 0.6428 0.6250; 0.3250 0.6493 0.8779; 0.3470 0.8992 0.1676; 0.3981 0.8777 0.4107; 0.3599 0.8832 0.6530; 0.3678 0.8946 0.9083; 0.6617 0.1069 0.1203; 0.5793 0.0985 0.3659; 0.6697 0.1014 0.6157; 0.5711 0.0982 0.8663; 0.6037 0.3655 0.1489; 0.6488 0.3588 0.3980; 0.6075 0.3590 0.6470; 0.6448 0.3613 0.9000; 0.6632 0.6075 0.1230; 0.5841 0.5999 0.3703; 0.6700 0.5965 0.6131; 0.5754 0.6027 0.8659; 0.6001 0.8658 0.1497; 0.6454 0.8595 0.3989; 0.6064 0.8564 0.6510; 0.6299 0.8613 0.9013; 0.9363 0.1405 0.1049; 0.8397 0.1368 0.3663; 0.9219 0.1465 0.6169; 0.8228 0.1461 0.8588; 0.8534 0.3700 0.1566; 0.9030 0.3772 0.3981; 0.8591 0.3850 0.6538; 0.8998 0.3815 0.9054; 0.9107 0.6367 0.1177; 0.8365 0.6446 0.3627; 0.9168 0.6408 0.6182; 0.8229 0.6474 0.8653; 0.8532 0.8858 0.1425; 0.8983 0.8847 0.3885; 0.8528 0.8800 0.6466; 0.8902 0.8903 0.8981"}}, "notes_on_the_results": {"doubts": ["In LDA, the reversed state of the route across the cation planes relaxed to a structure nearer to the tetragonal phase. It ended 0.33 Å rms from the pure tetragonal phase, with 3 atoms over 0.7 Å from its sites, and 15% of the way to the polar phase."]}, "run_times": ["tighter r²SCAN+rVV10 relaxations of the phases in our DFT code, 4 runs (94 atoms): 55 to 75 s each on 8 vCPUs (AMD EPYC 9755).", "one route's r²SCAN+rVV10 relaxations and elastic bands in our DFT code, with starts and steps from PET-MAD, 3 runs (94 atoms): 838 to 2,075 s each on 8 vCPUs (AMD EPYC).", "a search for paths with PET-MAD, and its r²SCAN+rVV10 saddles in our DFT code, 2 runs (94 atoms): 1,038 to 1,373 s each on 16 vCPUs (AMD EPYC 9755).", "r²SCAN+rVV10 single points in our DFT code, with a search for lower electronic states and Bader charges (94 atoms): 1,373 s on 8 vCPUs (AMD EPYC 9755).", "the phases, bands and saddle relaxed again in r²SCAN, in our DFT code, with steps from PET-MAD (94 atoms): 1,369 s on 8 vCPUs (AMD EPYC 9755).", "tighter r²SCAN relaxations of the phases in our DFT code (94 atoms): 191 s on 8 vCPUs (AMD EPYC 9755).", "r²SCAN single points in our DFT code, with a search for lower electronic states (94 atoms): 476 s on 8 vCPUs (AMD EPYC 9755).", "the phases, bands and saddle relaxed again in PBEsol, in our DFT code, with steps from PET-MAD (94 atoms): 1,050 s on 8 vCPUs (AMD EPYC 9755).", "tighter PBEsol relaxations of the phases in our DFT code (94 atoms): 169 s on 8 vCPUs (AMD EPYC 9755).", "PBEsol single points in our DFT code, with a search for lower electronic states (94 atoms): 113 s on 8 vCPUs (AMD EPYC 9755).", "the phases, bands and saddle relaxed again in LDA, in our DFT code, with steps from PET-MAD (94 atoms): 981 s on 8 vCPUs (AMD EPYC 9755).", "tighter LDA relaxations of the phases in our DFT code (94 atoms): 112 s on 8 vCPUs (AMD EPYC 9755).", "LDA single points in our DFT code, with a search for lower electronic states (94 atoms): 154 s on 8 vCPUs (AMD EPYC 9755).", "HSE06 single points in our DFT code, with a search for lower electronic states, 2 runs (94 atoms): 12 to 50 s each on one H100.", "r²SCAN+rVV10 single points in our DFT code, with a search for lower electronic states and Berry phases (94 atoms): 1,899 s on 8 vCPUs (AMD EPYC 9755).", "r²SCAN single points in our DFT code, with a search for lower electronic states and Berry phases (94 atoms): 1,516 s on 8 vCPUs (AMD EPYC 9755).", "PBEsol single points in our DFT code, with a search for lower electronic states and Berry phases (94 atoms): 454 s on 8 vCPUs (AMD EPYC 9755).", "LDA single points in our DFT code, with a search for lower electronic states and Berry phases (94 atoms): 237 s on 8 vCPUs (AMD EPYC 9755)."]}